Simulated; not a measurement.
{"formula": "C15H8F3NO2", "space_group": "Cc", "property": "orbital make-up of the electronic states", "method": {"name": "r²SCAN+rVV10, with Löwdin's projections of the states", "program": "our DFT code", "known_error": "In our tests on 61 crystals, our DFT code and VASP agreed within 0.05 eV on a centre and 1 point on a share nine times in ten, but another choice of orbitals often changes a share by 10 to 60% of itself, and typically moves a centre by 0.1 eV, or by 0.3 for an early metal's d and 0.7 for a metal's p."}, "notes": ["Our DFT code projects the states on free atoms' orbitals, made orthogonal by Löwdin's method, and our own script averages over energy, so counts and shares are approximate.", "A shell's centre is the mean energy of the middle 80% of its filled states, over all its element's atoms, and its marks are the means around their 10% and 90% points. Its count includes its share of the bonds, so a formally empty shell has one too.", "Energies are from the valence-band top, and states are counted down to −12 eV. A shell may have gaps between its marks, so its centre is a mean and needn't be a level. Weight in a distant band can pull a mark far out, and the centre too.", "The shares of the highest filled and the lowest empty state are means over any states that are degenerate with them. Those within 0.3 eV can differ, since a flatter band nearby can outweigh that state.", "The rest of the states lies in shells that aren't named, such as most elements' outer s, or in no orbital, as between the atoms.", "The remaining notes are on the crystal's structure and ground state.", "In a crystal of molecules, the gap in r²SCAN+rVV10 was typically 35 to 45% narrower than by G₀W₀ in our tests."], "caution": "Some of these results are doubtful; see the notes after them.", "values": {"filled_shells": {"C 2p": {"electrons_per_atom": 2.6, "centre_eV": -4.73, "lower_mark_eV": -9.5, "upper_mark_eV": -0.8}, "H 1s": {"electrons_per_atom": 0.7, "centre_eV": -5.43, "lower_mark_eV": -9.4, "upper_mark_eV": -2.9}, "O 2p": {"electrons_per_atom": 4.6, "centre_eV": -3.02, "lower_mark_eV": -6.3, "upper_mark_eV": -0.4}, "N 2p": {"electrons_per_atom": 3.5, "centre_eV": -5.39, "lower_mark_eV": -10.9, "upper_mark_eV": -0.2}, "F 2p": {"electrons_per_atom": 5.1, "centre_eV": -5.8, "lower_mark_eV": -9.3, "upper_mark_eV": -3.9}}, "shares_within_0.3_eV_of_the_valence_band_top_percent": {"C 2p": 59, "N 2p": 24, "O 2p": 13, "F 2p": 1, "the rest": 1}, "shares_within_0.3_eV_of_the_conduction_band_bottom_percent": {"C 2p": 71, "O 2p": 26, "the rest": 3}, "shares_of_the_highest_filled_state_percent": {"C 2p": 37, "N 2p": 36, "O 2p": 24, "F 2p": 1, "H 1s": 1, "the rest": 1}, "shares_of_the_lowest_empty_state_percent": {"C 2p": 73, "O 2p": 24, "the rest": 3}}, "structure": {"cell": {"a": 27.087, "b": 5.589, "c": 7.75, "beta": 95.44}, "sites": [["C", "4a", 0, 0.0156, 0], ["C", "4a", 0.0035, 0.4574, 0.8216], ["C", "4a", 0.0452, 0.1192, 0.9692], ["C", "4a", 0.047, 0.3369, 0.8816], ["C", "4a", 0.1674, 0.1918, 0.3124], ["C", "4a", 0.2226, 0.2057, 0.3243], ["C", "4a", 0.2457, 0.4088, 0.2655], ["C", "4a", 0.2505, 0.0168, 0.3991], ["C", "4a", 0.2971, 0.4224, 0.2805], ["C", "4a", 0.3018, 0.0292, 0.4144], ["C", "4a", 0.3247, 0.232, 0.3547], ["C", "4a", 0.4048, 0.4272, 0.4538], ["C", "4a", 0.4073, 0.0672, 0.3049], ["C", "4a", 0.4573, 0.3639, 0.4401], ["C", "4a", 0.4589, 0.1473, 0.3528], ["H", "4a", 0.0046, 0.3744, 0.2525], ["H", "4a", 0.0795, 0.0296, 0.0141], ["H", "4a", 0.0826, 0.4126, 0.8596], ["H", "4a", 0.2237, 0.4464, 0.7053], ["H", "4a", 0.2323, 0.1398, 0.9456], ["H", "4a", 0.316, 0.4237, 0.7327], ["H", "4a", 0.3242, 0.1158, 0.972], ["H", "4a", 0.4984, 0.3472, 0.0681], ["O", "4a", 0.3878, 0.4025, 0.0242], ["O", "4a", 0.3927, 0.109, 0.7253], ["N", "4a", 0.3769, 0.243, 0.3693], ["F", "4a", 0.1456, 0.3174, 0.1775], ["F", "4a", 0.1489, 0.2805, 0.4562], ["F", "4a", 0.1506, 0.0351, 0.7952]], "relaxed_in": "r²SCAN+rVV10", "starting_structure": "a measured one from the Crystallography Open Database"}, "ground_state": {"method": "r²SCAN+rVV10", "program": "our DFT code", "energy_above_hull_meV_per_atom": 269, "magnetic_order": "none"}, "notes_on_the_results": {"notes": ["What a shell has below the lowest energy that is counted, as in the 2s bands of N, O and F, is left out, so its count can be short. That limit may run through a band here, so the marks and centres of N 2p may depend on it.", "The remaining notes are on the crystal's structure and ground state.", "Its volume ends 5% smaller than in the measured structure from which it began. The calculation leaves out thermal and zero-point expansion."]}, "run_times": {"this_property": ["Our DFT code, r²SCAN+rVV10 single point with density of states (58 atoms, 100 k-points, 700-point k-mesh for the density of states): 6.0 min on 16 vCPUs (AMD EPYC)."]}}